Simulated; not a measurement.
{"formula": "Li8As2Po", "space_group": "Immm", "property": "effective masses", "method": {"name": "r²SCAN without spin–orbit coupling or phonons, as the bare bands' conductivity masses, averaged over each edge's carriers at 300 K", "program": "The DFT code and BoltzTraP2 26.3.1", "known_error": "Without spin–orbit coupling, masses in compounds of Tl, Pb, Bi, Po or At can be far off, and in our tests on two lead chalcogenides were about four times the measured ones or more."}, "notes": ["A carrier's mass is the harmonic mean over directions.", "The distance to the next band is the least at one k-point, among the states within 0.1 eV of the edge.", "Spin–orbit coupling on its heavy atoms can change the masses markedly.", "Coordinates of k are in the reciprocal axes of the conventional cell.", "The remaining notes are on the crystal's structure and ground state.", "Nearly all the compounds of Po from which the hull is built are copies of like elements' compounds, so a missing competing phase is likelier than usual.", "Without spin–orbit coupling, the gap in r²SCAN of a compound of Pb, Bi or Po can be far wider than the real one, as it is in PbTe and Bi₂Te₃.", "With spin–orbit coupling a gap in r²SCAN is usually too narrow, so it needn't be nearer the real one than the gap without."], "values": {"electron_mass_mₑ": 0.38, "electron_masses_by_direction_mₑ": {"along b": 0.3, "along a": 0.41, "along c": 0.49}, "electron_density_of_states_mass_mₑ": 0.63, "effective_density_of_conduction_states_at_300_K_per_cm3": 1.3e+19, "conduction_bottom_at": "zone-boundary point k = (0.5, 0, 0.5)", "distance_to_the_next_conduction_band_eV": 0.89, "hole_mass_mₑ": 0.57, "hole_masses_by_direction_mₑ": {"along a": 0.33, "along b": 0.64, "along c": 1.5}, "hole_density_of_states_mass_mₑ": 1.1, "effective_density_of_valence_states_at_300_K_per_cm3": 2.8e+19, "valence_top_at": "Γ", "distance_to_the_next_valence_band_eV": 0.0}, "structure": {"cell": {"a": 4.358, "b": 6.475, "c": 13.299}, "sites": [["Li", "4g", 0, 0.3038, 0], ["Li", "4i", 0, 0, 0.172], ["Li", "8l", 0, 0.2217, 0.3323], ["As", "4j", 0.5, 0, 0.3214], ["Po", "2b", 0, 0.5, 0.5]], "relaxed_in": "r²SCAN", "starting_structure": "a guess, made by putting other elements into another crystal's structure, with its cell estimated from like compounds, by learned potentials and a fit to DFT's volumes"}, "ground_state": {"method": "r²SCAN", "program": "dft", "energy_above_hull_meV_per_atom": 36, "magnetic_order": "none"}, "run_times": {"this_property": ["r²SCAN single point with band energies (11 atoms, 48 k-points, bands at 65 k-points): 15 s on 4 vCPUs (Intel Xeon).", "r²SCAN single point with band energies, 5 runs (11 atoms, 48 k-points): from 11 s (bands at 274 k-points) to 19 s (bands at 255 k-points) on 16 vCPUs (Intel Xeon), summing to 70 s.", "BoltzTraP2, band interpolation and Boltzmann transport (11 atoms, 4 bands, 815 irreducible k-points): 38 s on 4 vCPUs (AMD EPYC).", "Together these used 22 vCPU-minutes."]}}